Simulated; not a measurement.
{"material": "amorphous SiO₂/largely crystalline HfO₂ with an oxide layer of 75% Pb and 25% Ce", "family": "dipole layers between amorphous silica and largely crystalline hafnia", "design": {"dopant": "Pb", "codopant": "Ce", "share": 25}, "added_cations_1e14_per_cm2": {"Ce": 1.81, "Pb": 5.44}, "method": "Learned potentials made this structure. NEP89 quenched the two films, and PET-MAD relaxed them, and then, with every mass set to 25 u, melted the middle of the stack at 5000 K, held it at 3200 K for 4.5 ps, cooled it to 1400 K in 9 ps and then to 100 K, and relaxed it. r²SCAN at 500 eV (PAW, Γ point, dipole correction) then relaxed it for up to 12 steps, towards 0.12 eV/Å. Atoms tagged 0 stayed where the potentials put them, and those tagged 2 moved as one body. The undoped stacks' and crystalline oxides' values were calculated beforehand in the DFT code, with the same PAW files. A threshold shift is the vacuum step of a blank, which is the same stack with a layer of HfO₂, less this stack's.", "check_against_measurements": "This method missed its check: for six elements, differences between mean shifts were 0.32 V off, where 0.25 was allowed and predicting no change gives 0.44. That supports a large change's direction, and not its size. The other quantities are unchecked. No measured shift was compared for Ce. No measured shift was compared for Pb.", "limits": "There is no silicon channel, gate metal or fixed charge, and the layer was put at the interface by hand. The potentials have no explicit long-range electrostatics. PET-MAD's energies favour large dipoles more than r²SCAN's do, so it probably exaggerates differences between layers. The slab's free faces can set its gap. The melt's height is fixed by an assumed volume for each oxide, which the added thickness mostly repeats.", "note": "This is one small glass. Its step scatters from glass to glass by 0.6 to 1.2 V, depending on the layer, so only the mean of many is a prediction. A state's shares are as the DFT code divides it among the atoms, and another division would give other shares.", "zero_of_the_shifts": "The blank only adds HfO₂ to HfO₂, which should shift nothing, yet its vacuum step lies 0.26 ± 0.05 V from that of the stack with no layer, for an unknown cause. So the zero of these shifts is unsure by about that much, and those from the blank were mostly more negative than the measured ones.", "threshold_shift_of_all_cells_V": {"mean": -0.707, "standard_error": 0.065, "cells": 122, "mean_from_the_stack_with_no_layer": -0.448}, "r2SCAN": {"vacuum_step_hafnia_less_silica_eV": -0.616, "slab_gap_eV": 1.459, "highest_filled_state_shares": {"Si": 0.0, "O": 0.96, "Hf": 0.04, "Pb": 0.0, "Ce": 0.0}, "lowest_empty_state_shares": {"Si": 0.0, "O": 0.04, "Hf": 0.0, "Pb": 0.0, "Ce": 0.95}, "threshold_shift_V": -1.236, "largest_force_left_eV_per_angstrom": 0.094, "dopants": {"Ce": {"effective_coordination_number": 6.24, "oxygen_bond_angstrom": 2.303, "share_of_its_oxygens_on_Si": 0.45, "share_of_its_oxygens_on_Hf": 0.55}, "Pb": {"effective_coordination_number": 3.96, "oxygen_bond_angstrom": 2.396, "share_of_its_oxygens_on_Si": 0.33, "share_of_its_oxygens_on_Hf": 0.76}}, "Si_O_Si_bridges": 42, "oxygens_on_one_Si": 12, "O_O_bonds": 0}, "structure_from_the_learned_potentials": {"cell_angstrom": [10.5, 10.5, 29.0], "elements": "Si Si Si O O O O O Si O O O O O O O O O Si O Si O O O Si O O O O O Si O Si O O Si Si O Si Si Si O O O Si O O O Si O O Si O Si Si O O O O O O O O Si O O O Si Si O Si Si Hf O O Hf Hf O Hf O O O O O O Hf O Hf O Hf Hf O O Hf Hf O O O O Hf O O Hf O O O O Hf Hf Hf O Hf O O O O O Hf O O O O O Hf O Hf Hf O Hf O O O Hf O Hf O O O O O Hf O O O Pb Pb Ce O O Pb O O O O Pb Ce O O Pb O Pb O", "tags": "101000110010010110110100101010110101100011110110011011010001100101011000122122212221121222221212122211121121112211112121112121221111222221211121111111111111111111", "positions_angstrom": [[4.696, 8.123, 11.186], [5.356, 6.507, 5.629], [3.603, 1.575, 9.069], [4.18, 5.397, 5.468], [1.628, 4.806, 5.397], [1.114, 8.47, 7.563], [5.178, 4.673, 8.973], [4.4, 3.572, 12.576], [8.049, 5.33, 5.841], [6.78, 2.412, 8.294], [0.553, 1.466, 13.86], [6.089, 2.103, 5.777], [2.906, 4.525, 7.692], [1.932, 2.943, 11.969], [0.042, 10.028, 5.765], [7.158, 3.417, 10.485], [5.546, 6.989, 12.034], [6.75, 5.894, 5.036], [3.62, 5.337, 8.896], [5.051, 9.509, 11.974], [1.043, 8.726, 5.971], [5.315, 8.074, 9.639], [2.514, 9.02, 5.412], [9.442, 9.755, 8.097], [0.625, 2.087, 9.112], [4.476, 9.098, 7.315], [3.097, 7.873, 11.222], [7.927, 3.803, 6.349], [2.059, 0.141, 12.085], [8.487, 1.21, 6.546], [8.718, 3.872, 10.302], [3.056, 0.143, 9.645], [0.017, 8.71, 8.721], [9.188, 4.17, 11.792], [3.513, 2.834, 5.755], [1.83, 1.584, 12.887], [10.388, 0.154, 14.665], [0.571, 7.324, 5.311], [4.574, 1.642, 6.128], [4.758, 7.742, 8.149], [4.581, 2.525, 13.858], [0.554, 0.998, 10.29], [4.71, 2.331, 10.002], [5.571, 1.242, 13.885], [0.358, 5.767, 5.75], [2.22, 2.471, 9.02], [0.862, 9.052, 10.106], [5.62, 6.753, 7.212], [9.351, 6.058, 8.275], [9.886, 3.045, 9.502], [8.656, 5.18, 9.395], [4.083, 9.208, 5.734], [3.061, 4.904, 10.396], [9.386, 5.33, 12.9], [9.804, 0.37, 6.968], [9.709, 7.392, 9.101], [4.896, 7.964, 5.01], [0.142, 5.61, 7.37], [4.504, 1.344, 7.733], [4.995, 1.89, 17.745], [2.579, 5.4, 12.939], [0.369, 1.413, 7.673], [4.37, 0.25, 5.311], [3.004, 4.221, 11.907], [9.456, 5.36, 5.014], [10.174, 6.571, 12.261], [3.315, 7.041, 8.316], [1.706, 10.386, 10.51], [5.937, 3.26, 9.419], [8.207, 6.273, 7.161], [3.06, 4.377, 6.069], [7.349, 2.369, 6.758], [8.355, 4.737, 15.492], [10.069, 5.278, 23.934], [6.572, 8.085, 23.989], [8.27, 8.191, 19.96], [1.322, 9.236, 23.558], [10.071, 0.028, 23.935], [8.32, 3.986, 23.563], [6.09, 8.704, 14.505], [1.321, 7.766, 22.168], [1.319, 5.242, 21.976], [3.07, 5.279, 23.929], [1.617, 4.818, 18.994], [3.046, 7.316, 20.204], [3.071, 1.403, 22.459], [3.142, 1.654, 13.853], [8.323, 9.235, 23.562], [6.568, 2.836, 23.99], [6.57, 1.399, 22.465], [1.32, 3.986, 23.557], [8.318, 2.515, 22.176], [9.758, 4.032, 19.689], [3.072, 6.652, 22.459], [5.78, 3.778, 17.07], [4.829, 10.492, 21.977], [10.182, 1.606, 20.289], [3.072, 8.089, 23.985], [4.826, 5.243, 21.978], [4.821, 3.986, 23.56], [3.018, 2.038, 20.326], [3.052, 6.709, 16.455], [1.197, 8.394, 19.827], [8.321, 7.765, 22.173], [8.67, 1.325, 18.072], [7.467, 3.036, 15.741], [8.32, 5.239, 21.979], [4.749, 1.293, 19.612], [10.14, 5.716, 18.661], [1.212, 3.079, 19.949], [4.823, 7.767, 22.171], [10.068, 1.4, 22.462], [4.167, 10.001, 19.369], [9.901, 9.443, 19.609], [1.645, 9.703, 18.382], [7.139, 3.711, 18.504], [8.32, 10.49, 21.98], [4.616, 9.836, 13.957], [6.57, 5.276, 23.937], [4.876, 7.272, 18.326], [1.199, 2.105, 18.245], [4.21, 4.53, 17.963], [1.319, 10.492, 21.975], [0.006, 0.502, 18.357], [10.074, 8.088, 23.986], [5.06, 8.326, 19.958], [4.824, 9.236, 23.56], [1.318, 2.515, 22.168], [3.155, 6.115, 18.352], [6.604, 1.599, 20.349], [6.78, 9.232, 19.193], [3.535, 10.056, 15.755], [6.572, 6.65, 22.463], [4.821, 2.517, 22.17], [10.07, 6.651, 22.461], [6.571, 0.026, 23.938], [3.072, 0.029, 23.928], [3.31, 8.189, 13.959], [3.069, 2.838, 23.983], [8.526, 7.015, 18.377], [8.267, 2.552, 19.592], [6.612, 7.06, 20.476], [10.071, 2.838, 23.987], [10.162, 6.981, 20.371], [7.34, 0.787, 15.955], [1.391, 4.869, 15.375], [1.521, 7.634, 12.744], [9.999, 4.496, 14.161], [4.652, 3.362, 15.235], [4.682, 6.242, 14.08], [1.134, 7.18, 18.207], [9.831, 5.072, 16.779], [0.255, 0.166, 16.28], [0.992, 6.932, 14.812], [7.446, 8.147, 12.776], [1.946, 8.531, 16.085], [6.663, 5.533, 16.27], [8.813, 0.112, 14.44], [6.686, 7.736, 17.023], [0.728, 9.364, 14.14], [2.959, 1.652, 16.577], [8.008, 5.86, 13.673]]}, "structure_after_r2SCAN": {"cell_angstrom": [10.5, 10.5, 29.0], "elements": "Si Si Si O O O O O Si O O O O O O O O O Si O Si O O O Si O O O O O Si O Si O O Si Si O Si Si Si O O O Si O O O Si O O Si O Si Si O O O O O O O O Si O O O Si Si O Si Si Hf O O Hf Hf O Hf O O O O O O Hf O Hf O Hf Hf O O Hf Hf O O O O Hf O O Hf O O O O Hf Hf Hf O Hf O O O O O Hf O O O O O Hf O Hf Hf O Hf O O O Hf O Hf O O O O O Hf O O O Pb Pb Ce O O Pb O O O O Pb Ce O O Pb O Pb O", "tags": "101000110010010110110100101010110101100011110110011011010001100101011000122122212221121222221212122211121121112211112121112121221111222221211121111111111111111111", "positions_angstrom": [[4.878, 8.172, 11.126], [5.356, 6.507, 5.629], [3.599, 1.597, 9.054], [4.18, 5.397, 5.468], [1.628, 4.806, 5.397], [1.114, 8.47, 7.563], [5.205, 4.667, 8.928], [4.641, 3.652, 12.46], [8.049, 5.33, 5.841], [6.78, 2.412, 8.294], [0.856, 1.559, 13.85], [6.089, 2.103, 5.777], [2.906, 4.525, 7.692], [2.145, 3.018, 11.949], [0.042, 10.028, 5.765], [7.172, 3.428, 10.485], [5.757, 7.053, 11.951], [6.75, 5.894, 5.036], [3.652, 5.35, 8.868], [5.237, 9.59, 11.839], [1.043, 8.726, 5.971], [5.43, 8.083, 9.569], [2.514, 9.02, 5.412], [9.442, 9.755, 8.097], [0.627, 2.101, 9.102], [4.476, 9.098, 7.315], [3.279, 7.921, 11.15], [7.927, 3.803, 6.349], [2.209, 0.224, 12.008], [8.487, 1.21, 6.546], [8.733, 3.862, 10.283], [3.037, 0.153, 9.562], [0.017, 8.71, 8.721], [9.296, 4.122, 11.747], [3.513, 2.834, 5.755], [2.1, 1.65, 12.843], [10.727, 0.235, 14.637], [0.571, 7.324, 5.311], [4.574, 1.642, 6.128], [4.758, 7.742, 8.149], [4.898, 2.601, 13.721], [0.562, 1.029, 10.296], [4.712, 2.34, 9.991], [5.891, 1.326, 13.701], [0.358, 5.767, 5.75], [2.219, 2.497, 9.011], [0.877, 9.078, 10.098], [5.62, 6.753, 7.212], [9.351, 6.058, 8.275], [9.863, 3.041, 9.432], [8.661, 5.191, 9.405], [4.083, 9.208, 5.734], [3.141, 4.964, 10.378], [9.704, 5.311, 12.76], [9.804, 0.37, 6.968], [9.708, 7.396, 9.094], [4.896, 7.964, 5.01], [0.142, 5.61, 7.37], [4.504, 1.344, 7.733], [5.534, 2.063, 17.627], [2.832, 5.465, 12.929], [0.369, 1.413, 7.673], [4.37, 0.25, 5.311], [3.211, 4.288, 11.88], [9.456, 5.36, 5.014], [10.539, 6.474, 12.051], [3.315, 7.041, 8.316], [1.725, 10.42, 10.484], [5.948, 3.265, 9.418], [8.207, 6.273, 7.161], [3.06, 4.377, 6.069], [7.349, 2.369, 6.758], [8.792, 4.852, 15.389], [10.647, 5.56, 23.735], [7.15, 8.367, 23.79], [8.832, 8.435, 19.759], [1.9, 9.518, 23.359], [10.649, 0.31, 23.736], [8.897, 4.268, 23.364], [6.421, 8.696, 14.318], [1.899, 8.049, 21.969], [1.897, 5.524, 21.777], [3.647, 5.561, 23.73], [2.144, 5.062, 18.786], [3.616, 7.538, 20.007], [3.649, 1.685, 22.26], [3.457, 1.713, 13.749], [8.9, 9.517, 23.364], [7.145, 3.118, 23.791], [7.148, 1.681, 22.266], [1.898, 4.268, 23.359], [8.896, 2.797, 21.977], [10.31, 4.286, 19.514], [3.649, 6.935, 22.261], [6.237, 3.942, 16.931], [5.407, 10.774, 21.778], [10.741, 1.866, 20.105], [3.649, 8.371, 23.786], [5.404, 5.525, 21.779], [5.399, 4.268, 23.361], [3.576, 2.284, 20.127], [3.535, 6.838, 16.247], [1.767, 8.636, 19.663], [8.899, 8.047, 21.975], [9.202, 1.563, 17.909], [7.908, 3.16, 15.612], [8.898, 5.521, 21.78], [5.31, 1.493, 19.505], [10.693, 5.955, 18.479], [1.767, 3.337, 19.766], [5.401, 8.049, 21.972], [10.646, 1.682, 22.263], [4.721, 10.211, 19.208], [10.469, 9.686, 19.483], [2.199, 9.964, 18.243], [7.646, 3.939, 18.323], [8.898, 10.772, 21.781], [4.995, 9.92, 13.83], [7.148, 5.558, 23.738], [5.415, 7.498, 18.084], [1.719, 2.361, 18.062], [4.705, 4.71, 17.839], [1.897, 10.774, 21.777], [0.538, 0.743, 18.245], [10.652, 8.37, 23.787], [5.624, 8.528, 19.732], [5.402, 9.518, 23.361], [1.896, 2.797, 21.97], [3.699, 6.332, 18.157], [7.183, 1.841, 20.163], [7.344, 9.462, 18.964], [3.995, 10.125, 15.656], [7.15, 6.932, 22.264], [5.399, 2.799, 21.971], [10.648, 6.933, 22.262], [7.149, 0.308, 23.74], [3.65, 0.311, 23.729], [3.598, 8.328, 13.852], [3.646, 3.121, 23.785], [9.118, 7.286, 18.158], [8.806, 2.826, 19.416], [7.191, 7.299, 20.261], [10.649, 3.12, 23.788], [10.729, 7.222, 20.176], [7.738, 0.945, 16.017], [1.775, 4.91, 15.248], [1.776, 7.655, 12.703], [10.368, 4.517, 14.019], [5.04, 3.442, 15.097], [4.979, 6.368, 14.122], [1.693, 7.437, 18.021], [10.284, 5.207, 16.653], [0.714, 0.266, 16.21], [1.328, 7.002, 14.764], [7.721, 8.08, 12.562], [2.347, 8.689, 15.961], [7.083, 5.689, 16.088], [9.15, 0.187, 14.498], [7.256, 7.917, 16.795], [1.021, 9.431, 14.085], [3.468, 1.736, 16.499], [8.391, 5.943, 13.561]]}, "run_times": ["melt and quench of 2 cells with the learned potential PET-MAD, 64 runs (162 atoms): 2,190 to 7,304 s each on 4 vCPUs (AMD EPYC, Intel Xeon).", "r²SCAN relaxation, 128 runs (162 atoms): 320 to 14,587 s each on 16 vCPUs (AMD EPYC, Intel Xeon).", "HSE06 single point, 3 runs (162 atoms): 591 to 923 s each on 16 vCPUs (AMD EPYC)."]}